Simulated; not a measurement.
{"formula": "AgAuF4", "space_group": "I4/mcm", "property": "band gap under pressure", "method": {"name": "r²SCAN, from cells of slightly less and more volume with the shape and atoms relaxed, at 0 K", "program": "dft", "known_error": "In our tests of r²SCAN on nine mostly stiff crystals without moments, the gap's dE/d ln V was on average 1.0 eV from the measured one and its dE/dP 7 meV per GPa, though a soft crystal's error per GPa can be many times that."}, "notes": ["The slopes leave out spin–orbit coupling, which can change them.", "The remaining notes are on the crystal's structure and ground state.", "r²SCAN puts Cu's and Ag's filled d levels too high, so such a compound's gap is typically 1 to 2 eV too narrow, and can close."], "structure": {"cell": {"a": 5.731, "c": 10.746}, "sites": [["Ag", "4a", 0, 0, 0.25], ["Au", "4d", 0, 0.5, 0], ["F", "16l", 0.1709, 0.6709, 0.1277]], "relaxed_in": "r²SCAN", "starting_structure": "a measured one from the Crystallography Open Database"}, "values": {"gap_slope_with_pressure_meV_per_GPa": -73.5, "gap_slope_with_log_volume_eV": 3.79, "least_direct_gap_slope_with_log_volume_eV": 3.77, "hydrostatic_bulk_modulus_GPa": 51.6}, "ground_state": {"method": "r²SCAN", "program": "dft", "energy_above_hull_meV_per_atom": 0, "band_gap_eV": 1.28, "band_gap_with_spin_orbit_eV": 1.25, "magnetic_order": "none"}, "notes_on_the_results": {"notes": ["With 2% less and more volume (steps of 0.02 in ln V), and the shape and atoms relaxed, the pressure changes by +1.10 and −0.97 GPa, which is a bulk modulus of 51.6 GPa. Each 1% of volume changes a by 0.42% and c by 0.16%.", "The r²SCAN gap changes by −75 meV when squeezed and by +77 meV when stretched, so dE/d ln V is 3.79 eV and dE/dP is −73.5 meV per GPa.", "The least direct gap changes by −75 meV when squeezed and by +76 meV when stretched, so its dE/d ln V is 3.77 eV and its dE/dP is −73.1 meV per GPa."]}, "run_times": {"this_property": ["r²SCAN relaxation in a fixed cell, 5 runs (12 atoms, 245 k-points): from 6 s to 9 s (both of those: 1 step) on 16 vCPUs (AMD EPYC), summing to 37 s.", "r²SCAN single point with band energies, 3 runs (12 atoms, 75 k-points, bands at 38 k-points): 9 s each on 4 vCPUs (AMD EPYC), summing to 27 s.", "Together these used 12 vCPU-minutes."]}}